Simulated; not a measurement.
{"formula": "La2MnVO6", "space_group": "P2_1/c", "property": "orbital make-up of the electronic states", "method": {"name": "r²SCAN+U (U = 1.7 eV on Mn and 1 eV on V), with Löwdin's projections of the states", "program": "our DFT code", "known_error": "In our tests on eleven compounds of Cr to Ni, VASP's U, which acts on other orbitals than our DFT code's, gave the d states 1 to 9 points more of the valence edge, in one made the lowest empty state another band's, and moved the d states' centre up by up to 0.4 eV and the anion's p down by up to 0.6 in the five where those were compared, while another choice of orbitals often changes a share by 10 to 60% of itself."}, "notes": ["Our DFT code projects the states on free atoms' orbitals, made orthogonal by Löwdin's method, and our own script averages over energy, so counts and shares are approximate.", "A shell's centre is the mean energy of the middle 80% of its filled states, over all its element's atoms, and its marks are the means around their 10% and 90% points. Its count includes its share of the bonds, so a formally empty shell has one too.", "What a shell has below the lowest energy that is counted, as in the 2s bands of N, O and F, is left out, so its count can be short.", "Energies are from the valence-band top, and states are counted down to −12 eV. A shell may have gaps between its marks, so its centre is a mean and needn't be a level. Weight in a distant band can pull a mark far out, and the centre too.", "The U lowers the filled states of the shell that it acts on and raises the empty ones, so these figures depend on its size.", "The shares of the highest filled and the lowest empty state are means over any states that are degenerate with them. Those within 0.3 eV can differ, since a flatter band nearby can outweigh that state.", "The rest of the states lies in shells that aren't named, such as most elements' outer s, or in no orbital, as between the atoms. Most metals' empty p shells aren't projected on, so their neighbours' counts and shares take in part of that weight.", "The d shell of La is wide enough to take in part of the neighbours' states, so its weight in the filled states can be too high.", "The f shell of La is empty in the free atom, so its count is mixed in from other states, and its weight in the filled states depends much on the projection.", "The remaining notes are on the crystal's structure and ground state.", "In our tests on oxides, the gap in r²SCAN with a U missed measured ones by 0.5 eV on average, and was about as often too wide as too narrow.", "r²SCAN+U can choose the wrong magnetic order, or give one to a crystal that really has none."], "caution": "The crystal's structure or ground state is in some doubt; see the notes after the results.", "values": {"filled_shells": {"La 5d": {"electrons_per_atom": 1.1, "centre_eV": -4.42, "lower_mark_eV": -5.8, "upper_mark_eV": -2.6}, "La 4f": {"electrons_per_atom": 0.2, "centre_eV": -3.41, "lower_mark_eV": -5.2, "upper_mark_eV": -1.9}, "Mn 3d": {"electrons_per_atom": 5.1, "centre_eV": -3.02, "lower_mark_eV": -5.5, "upper_mark_eV": -0.6}, "V 3d": {"electrons_per_atom": 2.9, "centre_eV": -3.78, "lower_mark_eV": -5.9, "upper_mark_eV": -0.4}, "O 2p": {"electrons_per_atom": 4.9, "centre_eV": -3.91, "lower_mark_eV": -5.7, "upper_mark_eV": -2.2}}, "shares_within_0.3_eV_of_the_valence_band_top_percent": {"O 2p": 40, "Mn 3d": 38, "V 3d": 16, "La 5d": 1, "La 4f": 1, "the rest": 4}, "shares_within_0.3_eV_of_the_conduction_band_bottom_percent": {"V 3d": 75, "O 2p": 17, "La 5d": 3, "Mn 3d": 2, "La 4f": 1, "the rest": 2}, "shares_of_the_highest_filled_state_percent": {"Mn 3d": 48, "O 2p": 47, "La 5d": 1, "the rest": 3}, "shares_of_the_lowest_empty_state_percent": {"V 3d": 77, "O 2p": 13, "La 5d": 6, "La 4f": 1, "the rest": 2}, "other_spins_edge_below_the_valence_band_top_eV": 2.11, "other_spins_edge_above_the_conduction_band_bottom_eV": 0.81, "top_and_bottom_have_opposite_spins": false}, "structure": {"cell": {"a": 5.586, "b": 5.614, "c": 9.73, "beta": 125.02}, "sites": [["La", "4e", 0.2559, 0.0416, 0.7485], ["Mn", "2a", 0, 0, 0], ["V", "2d", 0.5, 0, 0.5], ["O", "4e", 0.1749, 0.0207, 0.2598], ["O", "4e", 0.2614, 0.6969, 0.0438], ["O", "4e", 0.3537, 0.2248, 0.0466]], "relaxed_in": "r²SCAN+U (U = 1.7 eV on Mn and 1 eV on V)", "starting_structure": "a calculated one from the Materials Project"}, "ground_state": {"method": "r²SCAN+U", "program": "our DFT code", "energy_above_hull_meV_per_atom": 0, "magnetic_order": "ferromagnetic", "kind_of_order_is_decided_in_this_method": false}, "notes_on_the_results": {"notes": ["The remaining notes are on the crystal's structure and ground state.", "The magnetic order is undecided, since the lowest states are too close to rank with confidence.", "The gap depends on the order: in r²SCAN+U and on the same k-points, another state, with opposed spins and no net moment, has a gap that is 0.09 eV wider.", "The electrons with a U may settle in several states, and this is the lowest that a search found in this cell."]}, "run_times": {"this_property": ["Our DFT code, r²SCAN+U single point with density of states (20 atoms, 120 k-points, 700-point k-mesh for the density of states, spin-polarised): 1.7 min on 16 vCPUs (AMD EPYC)."]}}